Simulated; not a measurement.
{"material": "amorphous As₂₁In₁₇Ag₅Se₅₇", "nominal_atomic_percent": {"Ag": 5.0, "As": 21.0, "In": 17.0, "Se": 57.0}, "how_its_cells_were_made": "The learned potential PET-MAD-S 1.6 cooled 6 melts of about 100 atoms (starting temperature 1100 to 1300 K) at 8.4 to 10 K/ps, under 1 GPa and with its pressure corrected to DFT's, to 45% of their starting temperature, and then to 300 K in a few ps. VASP, in r²SCAN+rVV10 without spin, then relaxed each glass's atoms and volume at 0 K. The melts were cooled under a load, which was chosen to bring six trial glasses near their measured densities. So fast a quench leaves more disorder than a real glass has, and the composition may really crystallise or unmix.", "cell": "Number 1 of 6. One cell's values scatter about the glass's.", "atoms_in_the_cell": {"Ag": 5, "As": 20, "In": 17, "Se": 56}, "structure": {"method": "A learned potential's quench, last relaxed in r²SCAN+rVV10 by our DFT code.", "cubic_cell_side_angstrom": 14.023, "positions_angstrom": {"Ag": [[3.56, 7.06, 3.32], [2.33, 0.54, 13.34], [3.9, 10.27, 7.37], [6.2, 9.37, 5.81], [2.25, 8.45, 9.28]], "As": [[8.36, 10.56, 9.4], [3.34, 6.9, 6.03], [1.17, 5.68, 11.93], [11.09, 7.32, 12.66], [0.83, 9.7, 6.09], [2.44, 3.89, 4.87], [9.71, 7.06, 0.73], [6.33, 8.71, 0.91], [4.64, 12.88, 4.87], [13.47, 3.1, 4.14], [5.87, 8.91, 11.26], [5.53, 2.49, 7.75], [13.08, 5.32, 10.46], [1.58, 12.04, 10.2], [11.35, 4.86, 12.28], [2.67, 10.82, 3.26], [12.01, 13.97, 3.33], [7.75, 5.95, 6.21], [13.43, 0.71, 1.39], [12.09, 2.02, 8.55]], "In": [[6.19, 2.38, 3.48], [4.19, 11.59, 13.1], [11.89, 9.3, 2.09], [12.33, 13.28, 10.5], [3.77, 8.21, 0.24], [7.61, 5.46, 2.67], [8.41, 12.24, 3.64], [6.29, 1.25, 13.43], [13.25, 10.51, 12.75], [11.93, 11.97, 6.25], [8.83, 0.46, 7.23], [10.5, 8.34, 5.41], [10.57, 12.71, 0.19], [3.49, 4.03, 0.58], [3.98, 3.6, 10.77], [9.88, 7.11, 9.21], [8.23, 2.55, 10.2]], "Se": [[8.1, 2.1, 1.62], [8.09, 12.55, 1.13], [6.39, 4.26, 9.41], [9.33, 5.12, 11.07], [11.43, 1.15, 0.15], [6.81, 11.97, 5.7], [6.7, 0.54, 8.69], [5.48, 3.75, 12.93], [0.59, 12.9, 12.27], [10.48, 10.84, 4.3], [10.15, 5.96, 6.76], [3.47, 1.92, 8.88], [13.11, 8.05, 13.83], [10.92, 11.52, 11.84], [3.44, 9.35, 11.76], [5.9, 10.69, 9.68], [2.95, 6.06, 10.43], [8.7, 9.0, 7.54], [6.64, 10.36, 13.14], [10.98, 1.89, 4.36], [8.81, 0.69, 4.66], [9.51, 9.38, 1.03], [5.04, 0.49, 1.68], [1.17, 7.46, 6.97], [12.51, 7.42, 9.6], [13.37, 4.05, 8.44], [7.38, 6.74, 13.96], [7.82, 7.56, 4.32], [0.4, 5.24, 4.58], [9.81, 2.8, 8.05], [0.87, 9.19, 3.7], [8.74, 8.81, 10.97], [4.6, 9.49, 3.51], [2.9, 1.63, 1.62], [4.79, 7.94, 7.62], [3.17, 12.54, 6.68], [0.16, 13.2, 8.65], [2.23, 6.32, 1.08], [1.66, 3.38, 12.43], [4.73, 1.23, 5.32], [8.53, 0.96, 12.16], [1.12, 1.96, 5.44], [10.48, 12.77, 8.21], [5.09, 4.72, 2.79], [2.42, 10.52, 0.81], [13.68, 13.24, 4.89], [8.01, 3.88, 5.05], [9.39, 4.05, 1.46], [12.8, 11.58, 1.22], [4.45, 13.83, 11.93], [11.98, 7.26, 3.6], [0.31, 9.99, 10.32], [12.59, 9.54, 6.95], [0.05, 3.0, 1.8], [11.91, 1.77, 10.9], [3.21, 4.71, 7.03]]}}, "density": {"method": "The volume that VASP's r²SCAN+rVV10 gave after the learned potential's quench.", "known_error": "It was about 4% under the measured density in 32 chalcogenide glasses and films.", "g_per_cm3": 5.07}, "thermal_conductivity": {"method": "Calculated by the harmonic theory of Allen and Feldman, in r²SCAN+rVV10 without spin, by our plane-wave PAW DFT code. That relaxed the cell's atoms again at its volume, to 0.003 eV/Å, and found its force constants by perturbation theory, at 420 eV and Γ. They were interpolated to 4×4×4 wavevectors, with the long-ranged forces of the Born charges. A mode's diffusivity sums its couplings to the others by the heat flux, and we gave that sum's delta function a Gaussian's standard deviation of 0.39 meV, which is four spacings of the lower half of the modes. The modes have Bose–Einstein statistics, and the structure is frozen at every temperature. Anharmonicity, the long free paths of sound waves, any electrons' heat and a film's interfaces are left out.", "known_error": "It usually reads low, and it failed its check on changes. For about 35 chalcogenide glasses and films at room temperature, it gave a median of about 0.75 of the measured value, and 0.6 to 1.15 for eight in ten. Most bulk selenides read about 0.7, as did Ge₂Sb₂Te₅, the best-measured film, while one laboratory's films and two Te-rich glasses mostly read high. It followed the changes among bulk Ge–Ga–Se glasses, but among like tellurides it did worse than assuming none. Other temperatures are unchecked, and many such glasses soften or crystallise below 600 K.", "at_300_k_w_per_m_k": 0.168, "along_x_y_and_z_at_300_k_w_per_m_k": [0.154, 0.176, 0.176], "by_temperature_w_per_m_k": {"100 K": 0.15, "150 K": 0.161, "200 K": 0.165, "250 K": 0.167, "300 K": 0.168, "400 K": 0.17, "500 K": 0.17, "600 K": 0.171}}, "dielectric_response": {"method": "Perturbation theory in r²SCAN+rVV10 by our DFT code, on one shifted k-point, with the ions' part from the harmonic modes at Γ. One soft mode can dominate that part in a cell.", "known_error": "These weren't checked against measurements, and defect levels in a quenched cell's gap can inflate them. In 99 chalcogenide cells the electronic constant was a median 6% above that of a method in VASP, and the static one 9%. In this cell, the program warned that the k-points may be too few for this response.", "electronic_dielectric_constant": 8.54, "static_dielectric_constant": 18.5, "mean_born_charges_e": {"Ag": 1.02, "As": 1.56, "In": 3.09, "Se": -1.59}}, "run_times": ["r²SCAN+rVV10 relaxation, perturbation theory with a field and Allen–Feldman sums in our DFT code (98 atoms): 3,139 s on 16 vCPUs (AMD EPYC)."]}